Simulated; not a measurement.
{"material": "amorphous ZrO₂ on AlGaAs₂", "family": "amorphous insulators on silicon, germanium and other cubic channels", "design": {"channel": "AlGaAs2", "host": "Zr", "guest": null, "share": 0.1, "nitrogen": 0}, "what": "one periodic stack of amorphous ZrO₂ and AlGaAs₂(001), with two interfaces", "formula": "Al24Ga24Zr42As40O96", "method": "A stack is periodic, with two abrupt interfaces on AlGaAs₂(001), and has no native oxide, interlayer, hydrogen or fixed charge. Both of the channel's faces end in Al and Ga. The insulator has just enough extra anions to take the electrons of the faces' cut bonds. The channel is an unstrained, ordered cell of eight atoms, and not a random alloy. The insulator was melted and quenched between the faces by the learned potential PET-MAD, with every mass set to 25 u, under restraints that keep the channel whole, its back bonds free of anions, the anions apart and the film unpolarised. Then r²SCAN relaxed it for up to about eight steps at one k-point, with the channel's inner planes held, and lined up the two sides by the potentials at their atoms. The insulator's edges are medians over 6 cells of the glass alone, which PET-MAD quenched and r²SCAN relaxed. They are from PBE0 with 1/ε∞ of exact exchange, in one snapshot of PET-MAD's zero-point and 300 K vibrations. The channel's edges are HSE06's at r²SCAN's lattice, with the valence edge raised as spin–orbit coupling raises r²SCAN's. The code is our DFT code, but for the channel's lattice and spin–orbit shift and the glass's ε∞, which are VASP's.", "check_against_measurements": {"summary": "This method failed its check, against internal photoemission from one group on 12 channels and photoemission from seven groups on silicon. Between channels, a change in the insulator's conduction edge over the channel's valence edge was 0.68 eV off (root mean square), where 0.5 was allowed and predicting no change gives 0.70. A change of insulator was 0.69 eV off for electrons, against 0.64, and 0.87 for holes, against 0.92. Without silica, both were about twice as far off as predicting no change. Against internal photoemission, the conduction edges of insulators other than silica lay 0.5 eV too low on silicon, on average, and 0.5 eV too high on germanium. Barriers for holes were 0.7 eV too high on average, and Al₂O₃'s and HfO₂'s on silicon 0.9 to 2.3 eV too high. Nine of the alloy channels weren't compared, SiGe among them. The channel's gap, which the barrier for electrons subtracts, is unchecked, as are the density, the permittivity and the bonds.", "properties": {}}, "caveats": ["The potential feels no long-range field, and it sets where the ions near the interface end up, and so the interface's dipole. Melting eight pairs again in r²SCAN moved their mean barriers by up to 0.7 eV, and the standard errors leave that out.", "A stack has a gap if r²SCAN gives it over 0.3 eV at its one k-point. The others are averaged in, and the mean is unsound if they are the majority.", "By our own rule, a cell is partly crystallised if its cations' strongest Bragg peak is over half a perfect crystal's. Glassy ones have 0.15 to 0.4 of it, and some lie between.", "The hybrid's gaps of these glasses can miss those of real films by about 2 eV either way. Silica's is 9.9 eV against a measured 8.9 (Afanas'ev and Stesmans, 2000)."], "this_stack": {"electron_barrier_ev": 0.931, "hole_barrier_ev": 2.781, "r2scan_gap_at_one_k_point_ev": 2.161}, "mean_of_all_stacks": {"electron_barrier_ev": 0.765, "hole_barrier_ev": 2.947, "percent_with_a_gap": 100.0}, "partly_crystallised": false, "strongest_bragg_peak_of_the_cations": 0.367, "mean_atom_of_the_channel_faces": {"bonds_to_insulator_anions": 1.938, "bonds_to_insulator_cations": 0.062, "bonds_along_the_face": 0.0, "share_with_under_four_bonds": 0.062}, "largest_force_left_ev_angstrom": 0.062, "quench_ps": 13.8, "structure_from_learned_potential": {"lattice_angstrom": [[11.347, 0.0, 0.0], [0.0, 11.347, 0.0], [0.0, 0.0, 30.54]], "sites_fractional": [["Al", 0.037, 0.0299, 0.4775], ["Ga", 0.2406, 0.2376, 0.4576], ["Al", 0.9637, 0.4912, 0.467], ["Ga", 0.2615, 0.775, 0.4718], ["Al", 0.4751, 0.9795, 0.4688], ["Ga", 0.7745, 0.2716, 0.4631], ["Al", 0.5521, 0.533, 0.4652], ["Ga", 0.7544, 0.7434, 0.4501], ["As", 0.1206, 0.3854, 0.4213], ["As", 0.3789, 0.1184, 0.4173], ["As", 0.1267, 0.8843, 0.4226], ["As", 0.381, 0.629, 0.4262], ["As", 0.6268, 0.3746, 0.418], ["As", 0.8875, 0.1219, 0.4239], ["As", 0.6177, 0.8817, 0.4184], ["As", 0.8787, 0.6133, 0.4093], ["Al", 0.0013, 0.2516, 0.3736], ["Ga", 0.2488, 0.9976, 0.3716], ["Al", 0.006, 0.7546, 0.3727], ["Ga", 0.253, 0.5048, 0.3748], ["Al", 0.5008, 0.2494, 0.3719], ["Ga", 0.7537, 0.0048, 0.3743], ["Al", 0.4972, 0.7499, 0.373], ["Ga", 0.7465, 0.494, 0.3682], ["As", 0.1246, 0.125, 0.3251], ["As", 0.3754, 0.375, 0.3251], ["As", 0.1246, 0.625, 0.3251], ["As", 0.3754, 0.875, 0.3251], ["As", 0.6246, 0.125, 0.3251], ["As", 0.8754, 0.375, 0.3251], ["As", 0.6246, 0.625, 0.3251], ["As", 0.8754, 0.875, 0.3251], ["Al", 0.0, 0.0, 0.2787], ["Ga", 0.25, 0.25, 0.2787], ["Al", 0.0, 0.5, 0.2787], ["Ga", 0.25, 0.75, 0.2787], ["Al", 0.5, 0.0, 0.2787], ["Ga", 0.75, 0.25, 0.2787], ["Al", 0.5, 0.5, 0.2787], ["Ga", 0.75, 0.75, 0.2787], ["As", 0.1246, 0.375, 0.2322], ["As", 0.3754, 0.125, 0.2322], ["As", 0.1246, 0.875, 0.2322], ["As", 0.3754, 0.625, 0.2322], ["As", 0.6246, 0.375, 0.2322], ["As", 0.8754, 0.125, 0.2322], ["As", 0.6246, 0.875, 0.2322], ["As", 0.8754, 0.625, 0.2322], ["Al", 0.0, 0.25, 0.1858], ["Ga", 0.25, 0.0, 0.1858], ["Al", 0.0, 0.75, 0.1858], ["Ga", 0.25, 0.5, 0.1858], ["Al", 0.5, 0.25, 0.1858], ["Ga", 0.75, 0.0, 0.1858], ["Al", 0.5, 0.75, 0.1858], ["Ga", 0.75, 0.5, 0.1858], ["As", 0.1246, 0.125, 0.1393], ["As", 0.3754, 0.375, 0.1393], ["As", 0.1246, 0.625, 0.1393], ["As", 0.3754, 0.875, 0.1393], ["As", 0.6246, 0.125, 0.1393], ["As", 0.8754, 0.375, 0.1393], ["As", 0.6246, 0.625, 0.1393], ["As", 0.8754, 0.875, 0.1393], ["Al", 0.0065, 0.9937, 0.0916], ["Ga", 0.254, 0.2423, 0.0923], ["Al", 0.9978, 0.5009, 0.0927], ["Ga", 0.2501, 0.7505, 0.0933], ["Al", 0.4997, 0.0032, 0.0918], ["Ga", 0.7473, 0.2498, 0.0914], ["Al", 0.5004, 0.5038, 0.0921], ["Ga", 0.7487, 0.7491, 0.0909], ["As", 0.1222, 0.3673, 0.0505], ["As", 0.3811, 0.1251, 0.0425], ["As", 0.1274, 0.8635, 0.0427], ["As", 0.3807, 0.6381, 0.0469], ["As", 0.6158, 0.3739, 0.045], ["As", 0.8822, 0.1222, 0.0461], ["As", 0.6113, 0.87, 0.0433], ["As", 0.8828, 0.631, 0.0428], ["Al", 0.9932, 0.2633, 0.9997], ["Ga", 0.2653, 0.9818, 0.9986], ["Al", 0.0418, 0.7118, 0.9924], ["Ga", 0.2532, 0.4972, 0.0115], ["Al", 0.4546, 0.2929, 0.9957], ["Ga", 0.7753, 0.9675, 0.0101], ["Al", 0.4681, 0.7704, 0.9897], ["Ga", 0.7656, 0.4824, 0.0057], ["O", 0.0144, 0.7962, 0.6809], ["Zr", 0.3979, 0.9478, 0.5631], ["O", 0.9279, 0.0369, 0.8978], ["O", 0.2883, 0.0768, 0.5665], ["O", 0.3489, 0.5625, 0.5526], ["O", 0.5773, 0.5392, 0.6097], ["O", 0.8791, 0.3671, 0.9914], ["O", 0.9758, 0.0912, 0.8145], ["Zr", 0.3358, 0.8562, 0.8895], ["O", 0.067, 0.4956, 0.6895], ["O", 0.7564, 0.3928, 0.6922], ["Zr", 0.645, 0.3125, 0.739], ["O", 0.4259, 0.6314, 0.7608], ["O", 0.5182, 0.247, 0.9475], ["O", 0.3202, 0.5215, 0.6395], ["Zr", 0.0952, 0.0987, 0.9089], ["O", 0.7797, 0.9589, 0.8163], ["Zr", 0.5338, 0.7606, 0.7255], ["O", 0.5563, 0.9771, 0.5955], ["O", 0.1723, 0.1933, 0.8596], ["O", 0.5504, 0.689, 0.9523], ["O", 0.3235, 0.8158, 0.8188], ["O", 0.9992, 0.5863, 0.5099], ["O", 0.4959, 0.3683, 0.7102], ["O", 0.3538, 0.399, 0.9848], ["Zr", 0.8144, 0.1533, 0.845], ["O", 0.0105, 0.247, 0.9421], ["O", 0.2527, 0.374, 0.5813], ["O", 0.0959, 0.5984, 0.8408], ["Zr", 0.4186, 0.3786, 0.5509], ["O", 0.0162, 0.7422, 0.9362], ["Zr", 0.2457, 0.654, 0.8129], ["O", 0.3131, 0.2983, 0.508], ["O", 0.7476, 0.2495, 0.9064], ["O", 0.9574, 0.511, 0.764], ["O", 0.3192, 0.8071, 0.5998], ["O", 0.8922, 0.751, 0.7585], ["Zr", 0.3699, 0.2494, 0.7269], ["O", 0.9672, 0.5041, 0.9013], ["O", 0.9827, 0.8378, 0.8468], ["O", 0.6656, 0.8772, 0.7118], ["O", 0.1656, 0.0737, 0.9662], ["O", 0.2533, 0.3789, 0.6986], ["O", 0.2118, 0.4373, 0.9003], ["O", 0.16, 0.2301, 0.632], ["O", 0.2894, 0.1083, 0.704], ["O", 0.5166, 0.2536, 0.5752], ["O", 0.062, 0.3795, 0.5444], ["O", 0.4202, 0.2537, 0.8549], ["Zr", 0.7197, 0.5519, 0.6569], ["Zr", 0.6497, 0.624, 0.9075], ["O", 0.827, 0.921, 0.6353], ["O", 0.7545, 0.1949, 0.7842], ["Zr", 0.8314, 0.8166, 0.6879], ["O", 0.0047, 0.8167, 0.59], ["O", 0.7087, 0.1646, 0.7018], ["Zr", 0.8399, 0.2454, 0.6592], ["O", 0.3566, 0.5054, 0.827], ["O", 0.206, 0.9603, 0.8895], ["Zr", 0.9711, 0.7656, 0.5255], ["Zr", 0.1298, 0.5896, 0.9098], ["O", 0.0678, 0.2253, 0.7311], ["O", 0.1698, 0.7199, 0.518], ["Zr", 0.0479, 0.6589, 0.7224], ["O", 0.6245, 0.1439, 0.8531], ["Zr", 0.4734, 0.0927, 0.8213], ["Zr", 0.1309, 0.1502, 0.7924], ["O", 0.3733, 0.884, 0.4973], ["O", 0.1086, 0.9966, 0.7548], ["O", 0.7896, 0.4844, 0.579], ["O", 0.0963, 0.3675, 0.8115], ["Zr", 0.9, 0.8566, 0.9051], ["Zr", 0.5279, 0.5599, 0.8135], ["O", 0.5575, 0.7399, 0.5696], ["Zr", 0.1431, 0.7908, 0.6305], ["O", 0.2073, 0.6925, 0.6853], ["O", 0.6485, 0.4568, 0.7804], ["Zr", 0.698, 0.8549, 0.5915], ["O", 0.8399, 0.891, 0.9662], ["O", 0.8966, 0.3169, 0.8537], ["Zr", 0.5753, 0.2902, 0.8916], ["Zr", 0.962, 0.9063, 0.7891], ["O", 0.9558, 0.3575, 0.627], ["Zr", 0.4248, 0.6479, 0.6061], ["O", 0.5479, 0.4716, 0.5182], ["O", 0.3658, 0.8681, 0.9626], ["O", 0.8636, 0.6249, 0.6937], ["O", 0.5826, 0.4701, 0.8744], ["O", 0.9516, 0.1097, 0.6542], ["O", 0.5273, 0.0461, 0.5162], ["Zr", 0.6718, 0.5946, 0.551], ["Zr", 0.7131, 0.0335, 0.7492], ["O", 0.8713, 0.3863, 0.4899], ["Zr", 0.2666, 0.906, 0.7645], ["O", 0.3005, 0.0577, 0.7996], ["O", 0.8071, 0.5745, 0.8272], ["O", 0.7642, 0.2271, 0.6034], ["Zr", 0.8859, 0.3341, 0.5605], ["O", 0.994, 0.1672, 0.5664], ["O", 0.393, 0.8667, 0.7253], ["O", 0.5373, 0.6944, 0.8584], ["O", 0.0124, 0.953, 0.5261], ["O", 0.1349, 0.1464, 0.4914], ["O", 0.7424, 0.2286, 0.5204], ["Zr", 0.9562, 0.4806, 0.8331], ["Zr", 0.9481, 0.0019, 0.5917], ["Zr", 0.2652, 0.3512, 0.8488], ["O", 0.4538, 0.6799, 0.6731], ["O", 0.1457, 0.5962, 0.9786], ["O", 0.8669, 0.9675, 0.7321], ["O", 0.1311, 0.9676, 0.6352], ["O", 0.6476, 0.6076, 0.7127], ["O", 0.7924, 0.7338, 0.5527], ["Zr", 0.1472, 0.4153, 0.6374], ["O", 0.2019, 0.5566, 0.7556], ["Zr", 0.7841, 0.5988, 0.7615], ["O", 0.662, 0.6342, 0.4825], ["Zr", 0.6294, 0.8483, 0.8347], ["O", 0.4882, 0.9396, 0.8655], ["Zr", 0.6397, 0.1326, 0.5601], ["Zr", 0.3292, 0.5668, 0.7023], ["Zr", 0.8746, 0.3625, 0.9232], ["O", 0.6378, 0.718, 0.7854], ["O", 0.2684, 0.2891, 0.7782], ["O", 0.567, 0.9634, 0.7863], ["Zr", 0.1642, 0.5412, 0.5438], ["Zr", 0.1683, 0.2167, 0.5576], ["O", 0.7458, 0.5025, 0.9436], ["O", 0.7803, 0.9987, 0.5618], ["O", 0.5131, 0.1885, 0.7642], ["O", 0.8797, 0.8167, 0.4758], ["Zr", 0.1246, 0.1072, 0.6764], ["O", 0.7401, 0.7799, 0.8865], ["O", 0.7184, 0.7274, 0.6404], ["O", 0.1358, 0.7712, 0.7708], ["O", 0.1187, 0.5876, 0.6016], ["Zr", 0.1126, 0.3961, 0.7452], ["O", 0.2646, 0.6926, 0.8865]]}, "structure_after_r2scan": {"lattice_angstrom": [[11.347, 0.0, 0.0], [0.0, 11.347, 0.0], [0.0, 0.0, 30.54]], "sites_fractional": [["Al", 0.0361, 0.0349, 0.4776], ["Ga", 0.2391, 0.2405, 0.4596], ["Al", 0.9635, 0.4951, 0.4669], ["Ga", 0.2617, 0.7818, 0.4692], ["Al", 0.4757, 0.9812, 0.4681], ["Ga", 0.7831, 0.2753, 0.4653], ["Al", 0.5494, 0.5326, 0.4653], ["Ga", 0.7498, 0.7443, 0.4503], ["As", 0.1217, 0.388, 0.422], ["As", 0.3777, 0.1231, 0.4184], ["As", 0.1258, 0.8893, 0.4218], ["As", 0.3797, 0.63, 0.426], ["As", 0.6308, 0.3746, 0.4197], ["As", 0.8878, 0.1249, 0.424], ["As", 0.6166, 0.883, 0.4178], ["As", 0.8762, 0.6152, 0.4096], ["Al", 0.0021, 0.2529, 0.3737], ["Ga", 0.2506, 0.0007, 0.3714], ["Al", 0.0062, 0.7554, 0.3728], ["Ga", 0.2537, 0.5052, 0.3743], ["Al", 0.5025, 0.2509, 0.3725], ["Ga", 0.7542, 0.0055, 0.3741], ["Al", 0.4973, 0.7501, 0.3727], ["Ga", 0.746, 0.4936, 0.3683], ["As", 0.1246, 0.125, 0.3251], ["As", 0.3754, 0.375, 0.3251], ["As", 0.1246, 0.625, 0.3251], ["As", 0.3754, 0.875, 0.3251], ["As", 0.6246, 0.125, 0.3251], ["As", 0.8754, 0.375, 0.3251], ["As", 0.6246, 0.625, 0.3251], ["As", 0.8754, 0.875, 0.3251], ["Al", 0.0, 0.0, 0.2787], ["Ga", 0.25, 0.25, 0.2787], ["Al", 0.0, 0.5, 0.2787], ["Ga", 0.25, 0.75, 0.2787], ["Al", 0.5, 0.0, 0.2787], ["Ga", 0.75, 0.25, 0.2787], ["Al", 0.5, 0.5, 0.2787], ["Ga", 0.75, 0.75, 0.2787], ["As", 0.1246, 0.375, 0.2322], ["As", 0.3754, 0.125, 0.2322], ["As", 0.1246, 0.875, 0.2322], ["As", 0.3754, 0.625, 0.2322], ["As", 0.6246, 0.375, 0.2322], ["As", 0.8754, 0.125, 0.2322], ["As", 0.6246, 0.875, 0.2322], ["As", 0.8754, 0.625, 0.2322], ["Al", 0.0, 0.25, 0.1858], ["Ga", 0.25, 0.0, 0.1858], ["Al", 0.0, 0.75, 0.1858], ["Ga", 0.25, 0.5, 0.1858], ["Al", 0.5, 0.25, 0.1858], ["Ga", 0.75, 0.0, 0.1858], ["Al", 0.5, 0.75, 0.1858], ["Ga", 0.75, 0.5, 0.1858], ["As", 0.1246, 0.125, 0.1393], ["As", 0.3754, 0.375, 0.1393], ["As", 0.1246, 0.625, 0.1393], ["As", 0.3754, 0.875, 0.1393], ["As", 0.6246, 0.125, 0.1393], ["As", 0.8754, 0.375, 0.1393], ["As", 0.6246, 0.625, 0.1393], ["As", 0.8754, 0.875, 0.1393], ["Al", 0.0051, 0.9938, 0.0913], ["Ga", 0.2527, 0.2428, 0.0924], ["Al", 0.9969, 0.5008, 0.0923], ["Ga", 0.2487, 0.7512, 0.0933], ["Al", 0.4986, 0.0034, 0.0915], ["Ga", 0.7468, 0.2498, 0.0919], ["Al", 0.5, 0.5036, 0.0919], ["Ga", 0.7477, 0.7497, 0.0909], ["As", 0.1197, 0.3655, 0.0496], ["As", 0.3773, 0.1242, 0.0422], ["As", 0.1238, 0.8618, 0.0421], ["As", 0.3772, 0.6366, 0.0469], ["As", 0.6134, 0.3706, 0.0449], ["As", 0.8791, 0.1219, 0.0459], ["As", 0.6078, 0.8682, 0.043], ["As", 0.8789, 0.6296, 0.0422], ["Al", 0.9888, 0.2616, 0.9994], ["Ga", 0.2608, 0.981, 0.9982], ["Al", 0.0369, 0.7087, 0.9925], ["Ga", 0.2506, 0.4955, 0.0107], ["Al", 0.4519, 0.2911, 0.9958], ["Ga", 0.7703, 0.9681, 0.0098], ["Al", 0.4626, 0.7692, 0.99], ["Ga", 0.7614, 0.4801, 0.0051], ["O", 0.0017, 0.7925, 0.6794], ["Zr", 0.401, 0.9378, 0.5632], ["O", 0.919, 0.0305, 0.8968], ["O", 0.2898, 0.0679, 0.5679], ["O", 0.3368, 0.5541, 0.5533], ["O", 0.5657, 0.5366, 0.6089], ["O", 0.876, 0.3664, 0.9906], ["O", 0.9707, 0.08, 0.8138], ["Zr", 0.3266, 0.85, 0.8899], ["O", 0.0778, 0.4965, 0.6871], ["O", 0.751, 0.3896, 0.6945], ["Zr", 0.638, 0.3014, 0.7395], ["O", 0.4173, 0.6225, 0.7588], ["O", 0.5133, 0.2407, 0.9477], ["O", 0.2982, 0.5281, 0.6378], ["Zr", 0.0874, 0.0942, 0.9085], ["O", 0.7703, 0.9513, 0.8156], ["Zr", 0.526, 0.751, 0.7249], ["O", 0.5548, 0.9748, 0.5954], ["O", 0.1634, 0.1884, 0.8592], ["O", 0.5409, 0.6846, 0.9526], ["O", 0.311, 0.8116, 0.818], ["O", 0.9957, 0.5932, 0.5091], ["O", 0.5008, 0.3367, 0.7027], ["O", 0.3538, 0.3996, 0.9839], ["Zr", 0.8071, 0.1431, 0.8454], ["O", 0.0014, 0.2412, 0.9418], ["O", 0.2817, 0.3355, 0.5937], ["O", 0.0824, 0.5948, 0.8408], ["Zr", 0.4175, 0.374, 0.5541], ["O", 0.0069, 0.7363, 0.9362], ["Zr", 0.2316, 0.6519, 0.8139], ["O", 0.3044, 0.2974, 0.5122], ["O", 0.7402, 0.2413, 0.9059], ["O", 0.9514, 0.5026, 0.7618], ["O", 0.3146, 0.8061, 0.5994], ["O", 0.8808, 0.7406, 0.7567], ["Zr", 0.3649, 0.2422, 0.7248], ["O", 0.9568, 0.497, 0.9001], ["O", 0.9695, 0.831, 0.8464], ["O", 0.6563, 0.8707, 0.7112], ["O", 0.1614, 0.0719, 0.9654], ["O", 0.2604, 0.3819, 0.7023], ["O", 0.201, 0.4318, 0.8997], ["O", 0.1431, 0.2276, 0.637], ["O", 0.2817, 0.1004, 0.7039], ["O", 0.5239, 0.251, 0.5739], ["O", 0.0794, 0.3982, 0.5625], ["O", 0.4113, 0.247, 0.8561], ["Zr", 0.7214, 0.5426, 0.6538], ["Zr", 0.6371, 0.6173, 0.9076], ["O", 0.8173, 0.9195, 0.6359], ["O", 0.7475, 0.1851, 0.7848], ["Zr", 0.8202, 0.8086, 0.6869], ["O", 0.9923, 0.825, 0.5893], ["O", 0.7049, 0.1558, 0.7028], ["Zr", 0.8314, 0.2403, 0.662], ["O", 0.344, 0.5031, 0.8266], ["O", 0.1964, 0.9533, 0.8899], ["Zr", 0.9613, 0.7753, 0.5247], ["Zr", 0.118, 0.5836, 0.9098], ["O", 0.0588, 0.225, 0.7317], ["O", 0.165, 0.7346, 0.5157], ["Zr", 0.0365, 0.6547, 0.7216], ["O", 0.6154, 0.1368, 0.8533], ["Zr", 0.4632, 0.0873, 0.8223], ["Zr", 0.1234, 0.1465, 0.7921], ["O", 0.3745, 0.8846, 0.4961], ["O", 0.1016, 0.9964, 0.7506], ["O", 0.7814, 0.486, 0.5826], ["O", 0.0905, 0.3629, 0.8108], ["Zr", 0.8901, 0.8497, 0.9051], ["Zr", 0.5159, 0.5547, 0.8126], ["O", 0.5481, 0.7402, 0.569], ["Zr", 0.133, 0.7914, 0.6302], ["O", 0.1977, 0.7052, 0.6873], ["O", 0.6306, 0.4516, 0.778], ["Zr", 0.6951, 0.8536, 0.591], ["O", 0.8339, 0.8891, 0.9662], ["O", 0.8894, 0.3078, 0.8529], ["Zr", 0.5682, 0.2845, 0.8916], ["Zr", 0.9579, 0.8964, 0.7879], ["O", 0.9434, 0.3581, 0.6307], ["Zr", 0.4162, 0.6454, 0.6069], ["O", 0.5425, 0.4753, 0.5188], ["O", 0.3598, 0.8655, 0.9623], ["O", 0.8602, 0.615, 0.6913], ["O", 0.5719, 0.4639, 0.8734], ["O", 0.9417, 0.1056, 0.6556], ["O", 0.5312, 0.043, 0.5156], ["Zr", 0.6631, 0.5953, 0.5514], ["Zr", 0.7065, 0.0227, 0.7502], ["O", 0.8884, 0.3824, 0.4938], ["Zr", 0.2578, 0.9025, 0.7627], ["O", 0.2894, 0.0503, 0.7995], ["O", 0.7969, 0.5601, 0.8242], ["O", 0.7645, 0.223, 0.6042], ["Zr", 0.8872, 0.3318, 0.565], ["O", 0.9954, 0.1738, 0.5672], ["O", 0.3876, 0.8605, 0.7258], ["O", 0.5265, 0.6889, 0.8582], ["O", 0.0075, 0.9585, 0.5259], ["O", 0.1357, 0.1479, 0.4932], ["O", 0.7473, 0.2312, 0.5218], ["Zr", 0.9477, 0.4716, 0.8316], ["Zr", 0.9433, 0.0052, 0.5932], ["Zr", 0.2578, 0.3461, 0.8484], ["O", 0.4426, 0.6752, 0.6722], ["O", 0.1406, 0.5937, 0.9782], ["O", 0.8596, 0.9571, 0.7323], ["O", 0.1196, 0.9711, 0.6334], ["O", 0.6438, 0.6059, 0.7097], ["O", 0.7843, 0.7351, 0.5504], ["Zr", 0.1383, 0.4081, 0.6319], ["O", 0.1886, 0.5609, 0.7563], ["Zr", 0.7749, 0.5874, 0.7591], ["O", 0.6593, 0.6336, 0.4824], ["Zr", 0.6194, 0.8411, 0.8344], ["O", 0.4778, 0.9328, 0.8654], ["Zr", 0.6419, 0.1297, 0.559], ["Zr", 0.3091, 0.57, 0.7011], ["Zr", 0.8658, 0.356, 0.9227], ["O", 0.6277, 0.7102, 0.785], ["O", 0.262, 0.2822, 0.7781], ["O", 0.5581, 0.9584, 0.7868], ["Zr", 0.1588, 0.5681, 0.5433], ["Zr", 0.1803, 0.2068, 0.561], ["O", 0.7353, 0.4953, 0.9428], ["O", 0.7789, 0.9955, 0.5613], ["O", 0.5019, 0.186, 0.7667], ["O", 0.8729, 0.825, 0.4746], ["Zr", 0.1127, 0.0989, 0.6798], ["O", 0.73, 0.7722, 0.8866], ["O", 0.7157, 0.7186, 0.6373], ["O", 0.1175, 0.7742, 0.7717], ["O", 0.1129, 0.621, 0.6001], ["Zr", 0.1126, 0.3929, 0.7446], ["O", 0.2525, 0.6876, 0.8861]]}, "definitions": "The barrier for holes is the channel's valence edge less the insulator's, and that for electrons is the insulator's conduction edge less the channel's. By our own rule, the glass's valence edge passes over one filled level for every 20 anions, which in oxides usually puts it 0.2 to 0.7 eV under the highest, and with nitrogen can put it further. Its conduction edge passes over up to as many empty levels that are spread over fewer than ten atoms.", "run_times": ["r²SCAN and HSE06 on the channel's crystal in our DFT code (8 atoms): 41 s on 16 vCPUs (AMD EPYC).", "melt, quench and vibrations of the glass with PET-MAD, 6 runs (99 atoms): 888 to 1,535 s each on 4 vCPUs (AMD EPYC, Intel Xeon).", "r²SCAN relaxation of the glass in our DFT code, 6 runs (99 atoms): 70 to 394 s each on 16 vCPUs (AMD EPYC, Intel Xeon).", "levels of the glass in our DFT code, once with HSE06 and twice with dielectric-dependent PBE0, 6 runs (99 atoms): 195 to 486 s each on 16 vCPUs (AMD EPYC, Intel Xeon).", "melt and quench of the insulator on the channel with PET-MAD, 10 runs (226 atoms): 1,112 to 1,556 s each on 16 vCPUs (AMD EPYC, Intel Xeon).", "r²SCAN relaxation of the stack in our DFT code, 10 runs (226 atoms): 187 to 436 s each on 16 vCPUs (AMD EPYC, Intel Xeon)."]}